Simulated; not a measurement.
{"formula": "FeGaTeO6", "space_group": "P-31c", "property": "effective masses", "method": {"name": "r²SCAN+U without spin–orbit coupling or phonons, as the bare bands' conductivity masses, averaged over each edge's carriers at 300 K", "program": "The DFT code and BoltzTraP2 26.3.1"}, "notes": ["A carrier's mass is the harmonic mean over directions.", "The distance to the next band is the least at one k-point, among the states within 0.1 eV of the edge.", "The moments are held in their order, which a real crystal may have lost at 300 K. Another order, even of nearly the same energy, can halve or double a heavy mass.", "These masses can depend strongly on the U, and with the same U two codes differed by a quarter in one of our tests. Real carriers in such a crystal may hop as small polarons, which are left out.", "The remaining notes are on the crystal's structure and ground state.", "In our tests on oxides, the gap in r²SCAN with a U missed measured ones by 0.5 eV on average, and was about as often too wide as too narrow.", "r²SCAN+U can choose the wrong magnetic order, or give one to a crystal that really has none."], "caution": "Some of these results are doubtful; see the notes after them.", "values": {"electron_mass_mₑ": 6.7, "electron_masses_by_direction_mₑ": {"in the ab plane": 4.9, "along c": 25}, "electron_density_of_states_mass_mₑ": 13, "effective_density_of_conduction_states_at_300_K_per_cm3": 1.2e+21, "conduction_bottom_at": "L", "distance_to_the_next_conduction_band_of_its_spin_eV": 0.06, "hole_mass_mₑ": 3.5, "hole_masses_by_direction_mₑ": {"in the ab plane": 5.4, "along c": 2.0}, "hole_density_of_states_mass_mₑ": 7.4, "effective_density_of_valence_states_at_300_K_per_cm3": 5e+20, "valence_top_at": "L", "distance_to_the_next_valence_band_of_its_spin_eV": 0.01}, "structure": {"cell": {"a": 5.005, "c": 8.782}, "sites": [["Fe", "2b", 0, 0, 0], ["Ga", "2c", "1/3", "2/3", 0.25], ["Te", "2d", "2/3", "1/3", 0.25], ["O", "12i", 0.0073, 0.3476, 0.6303]], "relaxed_in": "r²SCAN+U (U = 2.5 eV on Fe)", "starting_structure": "a calculated one from the Alexandria database"}, "ground_state": {"method": "r²SCAN+U", "program": "dft", "energy_above_hull_meV_per_atom": 71, "magnetic_order": "antiferromagnetic"}, "notes_on_the_results": {"on_the_method": {"known_error": "We have no test on magnets or on bands as narrow as its electrons' and holes', whose masses depend strongly on the functional and the U, and whose real carriers often hop as small polarons."}}, "run_times": {"this_property": ["r²SCAN+U single point with band energies, 5 runs (18 atoms, 320 k-points, spin-polarised): from 21 s (bands at 56 k-points) to 48 s (bands at 320 k-points) on 16 vCPUs (AMD EPYC), summing to 3.2 min.", "BoltzTraP2, band interpolation and Boltzmann transport (18 atoms, 16 bands, 564 irreducible k-points): 13 s on 4 vCPUs (Intel Xeon).", "Together these used 52 vCPU-minutes."]}}